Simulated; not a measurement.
{"formula": "YNiSb", "space_group": "P6_3mc", "property": "band gap", "method": {"name": "HSE06, without phonons or spin–orbit coupling, but for the values that name the coupling", "program": "dft", "known_error": "In our tests HSE06 closed several narrow gaps, of up to 0.3 eV, and an optical one of 0.75 eV. A zero can also be false where the real crystal has a lower symmetry."}, "structure": {"cell": {"a": 4.39, "c": 7.351}, "sites": [["Y", "2a", 0, 0, 0], ["Ni", "2b", "1/3", "2/3", 0.1624], ["Sb", "2b", "1/3", "2/3", 0.762]], "relaxed_in": "r²SCAN", "starting_structure": "a calculated one from the Open Quantum Materials Database"}, "values": {"band_gap_eV": 0.0, "band_gap_with_spin_orbit_eV": 0.0}, "ground_state": {"method": "r²SCAN", "program": "dft", "energy_above_hull_meV_per_atom": 72, "band_gap_eV": 0.0, "band_gap_with_spin_orbit_eV": 0.0, "magnetic_order": "none"}, "notes_on_the_results": {"notes": ["The valence and conduction bands overlap, by at least 0.53 eV.", "When HSE06 is made self-consistent with spin–orbit coupling, any gap is still under 0.05 eV.", "The remaining notes are on the crystal's structure and ground state.", "The crystal lies 72 meV per atom above another structure of this formula, a measured one (COD 1523479) in space group F-43m."]}, "run_times": {"this_property": ["HSE06 single point with band energies (6 atoms, 144 k-points, bands at 3 k-points): 25 s on 16 vCPUs (AMD EPYC).", "HSE06+SOC single point with band energies (6 atoms, 144 k-points, bands at 1 k-point): 2.2 min on 16 vCPUs (AMD EPYC).", "Together these used 41 vCPU-minutes."]}}